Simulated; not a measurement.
{"formula": "Sc6CuAs2", "space_group": "P-62m", "property": "plasma frequency and Fermi velocity", "method": {"name": "r²SCAN", "program": "The DFT code and BoltzTraP2 26.3.1", "known_error": "In our tests on 28 metals, its plasma frequencies missed the measured ones by 13% in the median and were mostly too high, most of all in the magnets Fe and FeSn, at 1.7 and 2.6 times the measured."}, "notes": ["BoltzTraP2 interpolated the bands from 108 irreducible k-points. The sums over the Fermi surface are at 300 K, without spin–orbit coupling. The plasma frequency is Drude's, unscreened. All electrons are taken to have one mean free path λ, which isn't calculated. Correlations that make electrons heavier are left out.", "These are the figures of the magnetic order that is given, and can change much with that order.", "The remaining notes are on the crystal's structure and ground state.", "r²SCAN can give a metal moments that are too large, or that the real one lacks, and can choose the wrong order."], "values": {"plasma_frequency_eV": 2.25, "rms_fermi_velocity_1e5_m_per_s": 2.74, "resistivity_times_mean_free_path_1e-16_ohm_m2": 27.4, "lowest_plasma_frequency_eV": 1.59, "highest_plasma_frequency_eV": 3.17, "resistivity_times_mean_free_path_along_best_axis_1e-16_ohm_m2": 14.0, "resistivity_times_mean_free_path_along_worst_axis_1e-16_ohm_m2": 52.9, "spin_polarisation_of_current_percent": 43}, "structure": {"cell": {"a": 7.349, "c": 3.873}, "sites": [["Sc", "3f", 0.4112, 0, 0], ["Sc", "3g", 0.7518, 0, 0.5], ["Cu", "1a", 0, 0, 0], ["As", "2d", "1/3", "2/3", 0.5]], "relaxed_in": "r²SCAN", "starting_structure": "a calculated one from the Alexandria database"}, "ground_state": {"method": "r²SCAN", "program": "dft", "energy_above_hull_meV_per_atom": 23, "magnetic_order": "ferromagnetic"}, "notes_on_the_results": {"notes": ["The plasma frequency is 1.59 eV in the ab plane and 3.17 along c, with a root mean square of 2.25.", "The resistivity times λ is 52.9 × 10⁻¹⁶ Ω m² in the ab plane and 14.0 along c, with a harmonic mean of 27.4.", "The mean plasma frequency is 1.90 eV for the majority spin and 1.19 eV for the minority spin, which add in squares. In these sums the two spins have 0.42 and 0.10 states per eV and atom, with root-mean-square velocities of 2.59 and 3.33 × 10⁵ m/s. With one relaxation time, the current's spin polarisation is 43%, in favour of the majority spin."]}, "run_times": {"this_property": ["r²SCAN single point with band energies, 3 runs (9 atoms, 637 k-points, spin-polarised): from 25 s (bands at 56 k-points) to 49 s (bands at 320 k-points) on 16 vCPUs (AMD EPYC), summing to 99 s.", "BoltzTraP2, band interpolation and Boltzmann transport, 2 runs (9 atoms, 13 bands): 4 s (108 irreducible k-points) and 5 s (56 irreducible k-points) on 4 vCPUs (AMD EPYC).", "Together these used 27 vCPU-minutes."]}}